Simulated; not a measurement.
{"material": "amorphous Al₀.₈Zr₀.₂O₁.₆ on GaN", "family": "amorphous insulators on GaN and silicon carbide", "design": {"channel": "GaN", "host": "Al", "guest": "Zr", "share": 0.2, "nitrogen": 0}, "what": "one periodic stack of amorphous Al₀.₈Zr₀.₂O₁.₆ and GaN(0001), with two interfaces", "formula": "Al36Ga120Zr9H18N120O81", "method": "Quenched from the melt with the learned potential PET-MAD, and partly relaxed in r²SCAN with the channel's inner planes held. The barriers use this stack's line-up, HSE06 edges for the channel, and dielectric-dependent PBE0 edges for the vibrating glass. The channel is two mirrored halves, whose backs are capped with hydrogen and face each other across a gap.", "check_against_measurements": {"summary": "Barriers for holes were compared with 18 photoemission values from three groups, mostly of simple oxides on GaN. A change of insulator within one group's values was 0.63 eV off, against 1.03 eV for predicting no change, but among the metal oxides alone it was hardly better than predicting no change. Barriers for electrons failed the same check (1.6 eV off, no better than no change), and oxynitrides, the interface's own dipole and the other properties are unchecked.", "properties": {"barrier for holes": {"bar": "missed, with an error in a change of 0.63 eV, where 0.5 was allowed and predicting no change gives 1.03", "least_change_taken_as_resolved": "0.65 eV"}}, "failed": {"barrier for electrons": "an error in a change of 1.63 eV, against a bar of 0.50 and 1.60 for predicting no change"}}, "known_limit": "Against 12 measured cases on GaN and SiC, ten of this method's conduction edges were within about 0.8 eV, as often high as low. MgO's was about 3 eV too low, and that of an oxide of Al and Ti 1.5 eV too high. So a change in the barrier for electrons between insulators was no better than predicting none.", "caveats": ["By our own rule, a cell is partly crystallised if its cations' strongest Bragg peak is over half a perfect crystal's. Glassy ones have 0.15 to 0.4 of it, and some lie between.", "The hybrid's gaps of these glasses can miss those of real films by about 2 eV either way. Silica's is 9.9 eV against a measured 8.9 (Afanas'ev and Stesmans, 2000), and MgO's barriers on GaN are 2.3 eV for holes and 0.1 for electrons, against a measured 1.2 and 2.8 (Supardan and colleagues, 2019)."], "against_photoemission": "This very pair wasn't compared. In the check's Al₂O₃ on GaN, the insulator's conduction edge over the channel's valence edge is 0.13 eV above the median of 3 series of measurements (whose values span 0.8 eV), and the barrier for holes is within 0.1 eV of the median of 2 series of measurements (whose values span 0.8 eV). This design may miss by another amount.", "quench_ps": 13.8, "partly_crystallised": false, "strongest_bragg_peak_of_the_cations": 0.252, "barriers_ev": {"electrons": 2.249, "holes": 1.519}, "r2scan_gap_at_one_k_point_ev": 2.226, "largest_force_left_ev_angstrom": 0.101, "structure_from_learned_potential": {"lattice_angstrom": [[9.567, 5.524, 0.0], [-9.567, 5.524, 0.0], [0.0, 0.0, 45.21]], "sites_fractional": [["Ga", 0.9982, 0.5003, 0.62], ["Ga", 0.1623, 0.8354, 0.6214], ["Ga", 0.0031, 0.0101, 0.6215], ["Ga", 0.1646, 0.3413, 0.6206], ["Ga", 0.3317, 0.6707, 0.6207], ["Ga", 0.3293, 0.1688, 0.6209], ["Ga", 0.5014, 0.5075, 0.6222], ["Ga", 0.6752, 0.838, 0.6208], ["Ga", 0.4931, 0.9993, 0.6212], ["Ga", 0.6636, 0.3303, 0.6172], ["Ga", 0.8321, 0.6676, 0.6188], ["Ga", 0.8279, 0.163, 0.6177], ["N", 0.1647, 0.6686, 0.6067], ["N", 0.3278, 0.0003, 0.6065], ["N", 0.1656, 0.1748, 0.606], ["N", 0.3342, 0.5044, 0.6071], ["N", 0.5029, 0.8348, 0.6082], ["N", 0.4989, 0.3387, 0.6075], ["N", 0.6662, 0.6686, 0.6059], ["N", 0.8356, 0.0014, 0.605], ["N", 0.6611, 0.1634, 0.6045], ["N", 0.8331, 0.5007, 0.6055], ["N", 0.997, 0.8389, 0.607], ["N", 0.9949, 0.3334, 0.6061], ["Ga", 0.1667, 0.6672, 0.5633], ["Ga", 0.3326, 1.0, 0.5635], ["Ga", 0.1661, 0.1675, 0.5633], ["Ga", 0.3336, 0.5003, 0.5636], ["Ga", 0.501, 0.8338, 0.564], ["Ga", 0.499, 0.3342, 0.5635], ["Ga", 0.6661, 0.6668, 0.5631], ["Ga", 0.8339, 0.9995, 0.5626], ["Ga", 0.6656, 0.1656, 0.5622], ["Ga", 0.8339, 0.5003, 0.5626], ["Ga", 0.0, 0.8349, 0.5635], ["Ga", 0.9996, 0.3333, 0.5629], ["N", 0.0, 0.5, 0.549], ["N", 0.1667, 0.8333, 0.549], ["N", 0.0, 0.0, 0.549], ["N", 0.1667, 0.3333, 0.549], ["N", 0.3333, 0.6667, 0.549], ["N", 0.3333, 0.1667, 0.549], ["N", 0.5, 0.5, 0.549], ["N", 0.6667, 0.8333, 0.549], ["N", 0.5, 0.0, 0.549], ["N", 0.6667, 0.3333, 0.549], ["N", 0.8333, 0.6667, 0.549], ["N", 0.8333, 0.1667, 0.549], ["Ga", 0.0, 0.5, 0.5057], ["Ga", 0.1667, 0.8333, 0.5057], ["Ga", 0.0, 0.0, 0.5057], ["Ga", 0.1667, 0.3333, 0.5057], ["Ga", 0.3333, 0.6667, 0.5057], ["Ga", 0.3333, 0.1667, 0.5057], ["Ga", 0.5, 0.5, 0.5057], ["Ga", 0.6667, 0.8333, 0.5057], ["Ga", 0.5, 0.0, 0.5057], ["Ga", 0.6667, 0.3333, 0.5057], ["Ga", 0.8333, 0.6667, 0.5057], ["Ga", 0.8333, 0.1667, 0.5057], ["N", 0.1667, 0.6667, 0.4915], ["N", 0.3333, 1.0, 0.4915], ["N", 0.1667, 0.1667, 0.4915], ["N", 0.3333, 0.5, 0.4915], ["N", 0.5, 0.8333, 0.4915], ["N", 0.5, 0.3333, 0.4915], ["N", 0.6667, 0.6667, 0.4915], ["N", 0.8333, 1.0, 0.4915], ["N", 0.6667, 0.1667, 0.4915], ["N", 0.8333, 0.5, 0.4915], ["N", 0.0, 0.8333, 0.4915], ["N", 1.0, 0.3333, 0.4915], ["Ga", 0.1667, 0.6667, 0.4483], ["Ga", 0.3333, 1.0, 0.4483], ["Ga", 0.1667, 0.1667, 0.4483], ["Ga", 0.3333, 0.5, 0.4483], ["Ga", 0.5, 0.8333, 0.4483], ["Ga", 0.5, 0.3333, 0.4483], ["Ga", 0.6667, 0.6667, 0.4483], ["Ga", 0.8333, 1.0, 0.4483], ["Ga", 0.6667, 0.1667, 0.4483], ["Ga", 0.8333, 0.5, 0.4483], ["Ga", 0.0, 0.8333, 0.4483], ["Ga", 1.0, 0.3333, 0.4483], ["N", 0.0, 0.5, 0.4341], ["N", 0.1667, 0.8333, 0.4341], ["N", 0.0, 0.0, 0.4341], ["N", 0.1667, 0.3333, 0.4341], ["N", 0.3333, 0.6667, 0.4341], ["N", 0.3333, 0.1667, 0.4341], ["N", 0.5, 0.5, 0.4341], ["N", 0.6667, 0.8333, 0.4341], ["N", 0.5, 0.0, 0.4341], ["N", 0.6667, 0.3333, 0.4341], ["N", 0.8333, 0.6667, 0.4341], ["N", 0.8333, 0.1667, 0.4341], ["Ga", 0.0, 0.5, 0.3908], ["Ga", 0.1667, 0.8333, 0.3908], ["Ga", 0.0, 0.0, 0.3908], ["Ga", 0.1667, 0.3333, 0.3908], ["Ga", 0.3333, 0.6667, 0.3908], ["Ga", 0.3333, 0.1667, 0.3908], ["Ga", 0.5, 0.5, 0.3908], ["Ga", 0.6667, 0.8333, 0.3908], ["Ga", 0.5, 0.0, 0.3908], ["Ga", 0.6667, 0.3333, 0.3908], ["Ga", 0.8333, 0.6667, 0.3908], ["Ga", 0.8333, 0.1667, 0.3908], ["N", 0.1667, 0.6667, 0.3767], ["N", 0.3333, 1.0, 0.3767], ["N", 0.1667, 0.1667, 0.3767], ["N", 0.3333, 0.5, 0.3767], ["N", 0.5, 0.8333, 0.3767], ["N", 0.5, 0.3333, 0.3767], ["N", 0.6667, 0.6667, 0.3767], ["N", 0.8333, 1.0, 0.3767], ["N", 0.6667, 0.1667, 0.3767], ["N", 0.8333, 0.5, 0.3767], ["N", 0.0, 0.8333, 0.3767], ["N", 1.0, 0.3333, 0.3767], ["H", 0.3333, 1.0, 0.3541], ["H", 0.1667, 0.1667, 0.3541], ["H", 0.3333, 0.5, 0.3541], ["H", 0.5, 0.8333, 0.3541], ["H", 0.6667, 0.6667, 0.3541], ["H", 0.6667, 0.1667, 0.3541], ["H", 0.8333, 0.5, 0.3541], ["H", 0.0, 0.8333, 0.3541], ["H", 1.0, 0.3333, 0.3541], ["Ga", 0.0086, 0.5029, 0.0037], ["Ga", 0.1663, 0.8331, 0.0011], ["Ga", 0.004, 0.0015, 0.0019], ["Ga", 0.1748, 0.3383, 0.0022], ["Ga", 0.3338, 0.6686, 0.0001], ["Ga", 0.3419, 0.1718, 0.0027], ["Ga", 0.5089, 0.5068, 0.0002], ["Ga", 0.6618, 0.8345, 0.9969], ["Ga", 0.4973, 0.9984, 0.9979], ["Ga", 0.6803, 0.3444, 0.9962], ["Ga", 0.8393, 0.6753, 0.0005], ["Ga", 0.8428, 0.1723, 0.9994], ["N", 0.1717, 0.6722, 0.0159], ["N", 0.3345, 0.0005, 0.0142], ["N", 0.1717, 0.1683, 0.0156], ["N", 0.3396, 0.5057, 0.0145], ["N", 0.5005, 0.8367, 0.0139], ["N", 0.5127, 0.3395, 0.0143], ["N", 0.6715, 0.675, 0.0137], ["N", 0.8328, 1.0, 0.0126], ["N", 0.6697, 0.1692, 0.0106], ["N", 0.8403, 0.5075, 0.0143], ["N", 0.0042, 0.8379, 0.0156], ["N", 0.0059, 0.3338, 0.0163], ["Ga", 0.1679, 0.6678, 0.0582], ["Ga", 0.3338, 0.9996, 0.0574], ["Ga", 0.1672, 0.1666, 0.0582], ["Ga", 0.3344, 0.5012, 0.0575], ["Ga", 0.5003, 0.834, 0.0568], ["Ga", 0.503, 0.335, 0.0572], ["Ga", 0.6672, 0.6684, 0.0569], ["Ga", 0.8322, 0.9994, 0.0566], ["Ga", 0.6669, 0.1675, 0.0558], ["Ga", 0.8332, 0.5007, 0.0573], ["Ga", 0.0005, 0.8335, 0.0581], ["Ga", 0.0006, 0.3329, 0.0585], ["N", 0.0, 0.5, 0.0716], ["N", 0.1667, 0.8333, 0.0716], ["N", 0.0, 0.0, 0.0716], ["N", 0.1667, 0.3333, 0.0716], ["N", 0.3333, 0.6667, 0.0716], ["N", 0.3333, 0.1667, 0.0716], ["N", 0.5, 0.5, 0.0716], ["N", 0.6667, 0.8333, 0.0716], ["N", 0.5, 0.0, 0.0716], ["N", 0.6667, 0.3333, 0.0716], ["N", 0.8333, 0.6667, 0.0716], ["N", 0.8333, 0.1667, 0.0716], ["Ga", 0.0, 0.5, 0.1149], ["Ga", 0.1667, 0.8333, 0.1149], ["Ga", 0.0, 0.0, 0.1149], ["Ga", 0.1667, 0.3333, 0.1149], ["Ga", 0.3333, 0.6667, 0.1149], ["Ga", 0.3333, 0.1667, 0.1149], ["Ga", 0.5, 0.5, 0.1149], ["Ga", 0.6667, 0.8333, 0.1149], ["Ga", 0.5, 0.0, 0.1149], ["Ga", 0.6667, 0.3333, 0.1149], ["Ga", 0.8333, 0.6667, 0.1149], ["Ga", 0.8333, 0.1667, 0.1149], ["N", 0.1667, 0.6667, 0.1291], ["N", 0.3333, 1.0, 0.1291], ["N", 0.1667, 0.1667, 0.1291], ["N", 0.3333, 0.5, 0.1291], ["N", 0.5, 0.8333, 0.1291], ["N", 0.5, 0.3333, 0.1291], ["N", 0.6667, 0.6667, 0.1291], ["N", 0.8333, 1.0, 0.1291], ["N", 0.6667, 0.1667, 0.1291], ["N", 0.8333, 0.5, 0.1291], ["N", 0.0, 0.8333, 0.1291], ["N", 1.0, 0.3333, 0.1291], ["Ga", 0.1667, 0.6667, 0.1723], ["Ga", 0.3333, 1.0, 0.1723], ["Ga", 0.1667, 0.1667, 0.1723], ["Ga", 0.3333, 0.5, 0.1723], ["Ga", 0.5, 0.8333, 0.1723], ["Ga", 0.5, 0.3333, 0.1723], ["Ga", 0.6667, 0.6667, 0.1723], ["Ga", 0.8333, 1.0, 0.1723], ["Ga", 0.6667, 0.1667, 0.1723], ["Ga", 0.8333, 0.5, 0.1723], ["Ga", 0.0, 0.8333, 0.1723], ["Ga", 1.0, 0.3333, 0.1723], ["N", 0.0, 0.5, 0.1865], ["N", 0.1667, 0.8333, 0.1865], ["N", 0.0, 0.0, 0.1865], ["N", 0.1667, 0.3333, 0.1865], ["N", 0.3333, 0.6667, 0.1865], ["N", 0.3333, 0.1667, 0.1865], ["N", 0.5, 0.5, 0.1865], ["N", 0.6667, 0.8333, 0.1865], ["N", 0.5, 0.0, 0.1865], ["N", 0.6667, 0.3333, 0.1865], ["N", 0.8333, 0.6667, 0.1865], ["N", 0.8333, 0.1667, 0.1865], ["Ga", 0.0, 0.5, 0.2298], ["Ga", 0.1667, 0.8333, 0.2298], ["Ga", 0.0, 0.0, 0.2298], ["Ga", 0.1667, 0.3333, 0.2298], ["Ga", 0.3333, 0.6667, 0.2298], ["Ga", 0.3333, 0.1667, 0.2298], ["Ga", 0.5, 0.5, 0.2298], ["Ga", 0.6667, 0.8333, 0.2298], ["Ga", 0.5, 0.0, 0.2298], ["Ga", 0.6667, 0.3333, 0.2298], ["Ga", 0.8333, 0.6667, 0.2298], ["Ga", 0.8333, 0.1667, 0.2298], ["N", 0.1667, 0.6667, 0.2439], ["N", 0.3333, 1.0, 0.2439], ["N", 0.1667, 0.1667, 0.2439], ["N", 0.3333, 0.5, 0.2439], ["N", 0.5, 0.8333, 0.2439], ["N", 0.5, 0.3333, 0.2439], ["N", 0.6667, 0.6667, 0.2439], ["N", 0.8333, 1.0, 0.2439], ["N", 0.6667, 0.1667, 0.2439], ["N", 0.8333, 0.5, 0.2439], ["N", 0.0, 0.8333, 0.2439], ["N", 1.0, 0.3333, 0.2439], ["H", 0.3333, 1.0, 0.2665], ["H", 0.1667, 0.1667, 0.2665], ["H", 0.3333, 0.5, 0.2665], ["H", 0.5, 0.8333, 0.2665], ["H", 0.6667, 0.6667, 0.2665], ["H", 0.6667, 0.1667, 0.2665], ["H", 0.8333, 0.5, 0.2665], ["H", 0.0, 0.8333, 0.2665], ["H", 1.0, 0.3333, 0.2665], ["O", 0.1488, 0.3738, 0.6612], ["O", 0.898, 0.5639, 0.7601], ["O", 0.8516, 0.1777, 0.7646], ["O", 0.4459, 0.9685, 0.9573], ["O", 0.251, 0.396, 0.7612], ["Al", 0.1116, 0.2234, 0.682], ["O", 0.5724, 0.7113, 0.7084], ["O", 0.5923, 0.779, 0.8336], ["O", 0.1605, 0.9938, 0.7084], ["O", 0.7527, 0.3863, 0.9571], ["O", 0.1005, 0.6312, 0.7101], ["Al", 0.1462, 0.6592, 0.9425], ["O", 0.3016, 0.1844, 0.6592], ["O", 0.871, 0.3564, 0.8188], ["Al", 0.9009, 0.3758, 0.9428], ["O", 0.408, 0.8601, 0.8586], ["Al", 0.656, 0.1483, 0.6717], ["Al", 0.216, 0.5206, 0.779], ["Al", 0.038, 0.1752, 0.9471], ["O", 0.0519, 0.031, 0.8616], ["Al", 0.4291, 0.6286, 0.6842], ["O", 0.9594, 0.7957, 0.9062], ["O", 0.4319, 0.002, 0.7477], ["O", 0.0707, 0.1835, 0.804], ["O", 0.2086, 0.0263, 0.9202], ["O", 0.2541, 0.495, 0.8137], ["O", 0.8327, 0.7302, 0.71], ["O", 0.5065, 0.4909, 0.9604], ["Al", 0.5637, 0.3948, 0.8156], ["Zr", 0.445, 0.153, 0.7729], ["O", 0.6446, 0.0567, 0.8222], ["O", 0.8227, 0.2659, 0.9104], ["Zr", 0.537, 0.5019, 0.886], ["Al", 0.3739, 0.0613, 0.9372], ["O", 0.9766, 0.0083, 0.752], ["O", 0.4069, 0.327, 0.798], ["Al", 0.4909, 0.7634, 0.8664], ["O", 0.3729, 0.3437, 0.9093], ["O", 0.5256, 0.5692, 0.6624], ["Al", 0.8394, 0.0146, 0.6796], ["O", 0.3117, 0.6799, 0.96], ["O", 0.9865, 0.4994, 0.6622], ["O", 0.2586, 0.697, 0.7681], ["Al", 0.6806, 0.828, 0.922], ["Zr", 0.8506, 0.371, 0.7776], ["O", 0.0174, 0.0119, 0.9602], ["O", 0.5165, 0.468, 0.7353], ["O", 0.5996, 0.517, 0.8441], ["O", 0.4135, 0.5789, 0.8701], ["Zr", 0.458, 0.0615, 0.8433], ["Al", 0.7005, 0.6897, 0.6811], ["Al", 0.434, 0.8176, 0.9368], ["Al", 0.6599, 0.2602, 0.9006], ["Al", 0.3658, 0.3392, 0.9483], ["O", 0.8942, 0.1703, 0.8577], ["Al", 0.643, 0.916, 0.807], ["O", 0.5552, 0.8591, 0.7716], ["O", 0.5649, 0.2365, 0.8126], ["O", 0.7812, 0.1112, 0.6573], ["Al", 0.0509, 0.8909, 0.9389], ["O", 0.2005, 0.3087, 0.9621], ["O", 0.3682, 0.1721, 0.8575], ["Al", 0.7735, 0.2084, 0.8398], ["O", 0.2452, 0.1229, 0.7677], ["O", 0.6729, 0.4291, 0.9001], ["O", 0.005, 0.059, 0.6617], ["Al", 0.241, 0.2696, 0.7866], ["O", 0.3741, 0.1895, 0.9619], ["O", 0.6542, 0.3088, 0.7583], ["O", 0.1242, 0.818, 0.6607], ["Al", 0.646, 0.8205, 0.7404], ["Al", 0.8257, 0.1443, 0.7265], ["Al", 0.0101, 0.8528, 0.8678], ["O", 0.1335, 0.8084, 0.9599], ["O", 0.8577, 0.7175, 0.9605], ["Al", 0.0838, 0.6426, 0.7503], ["O", 0.1745, 0.5843, 0.8659], ["Zr", 0.7179, 0.5724, 0.7469], ["O", 0.8773, 0.7602, 0.8419], ["O", 0.0608, 0.2052, 0.9096], ["O", 0.7428, 0.967, 0.7167], ["Al", 0.6326, 0.2913, 0.7199], ["O", 0.4944, 0.022, 0.6608], ["O", 0.7392, 0.8453, 0.6607], ["O", 0.0945, 0.8121, 0.7468], ["O", 0.6116, 0.8298, 0.9574], ["O", 0.8113, 0.9844, 0.9104], ["O", 0.1924, 0.3063, 0.8581], ["Zr", 0.0438, 0.7848, 0.6993], ["O", 0.0508, 0.4669, 0.7636], ["Al", 0.2331, 0.7555, 0.8754], ["O", 0.7093, 0.7381, 0.7649], ["Al", 0.2438, 0.4877, 0.8518], ["O", 0.2706, 0.7726, 0.9146], ["Al", 0.9278, 0.0758, 0.78], ["O", 0.8025, 0.622, 0.6593], ["O", 0.0506, 0.4964, 0.9647], ["Al", 0.3099, 0.1495, 0.6957], ["Zr", 0.7286, 0.7119, 0.8155], ["O", 0.975, 0.5576, 0.9217], ["O", 0.9086, 0.2158, 0.9602], ["O", 0.8125, 0.9442, 0.804], ["O", 0.2455, 0.2618, 0.7079], ["Al", 0.8873, 0.1517, 0.8975], ["Al", 0.1529, 0.5359, 0.6826], ["O", 0.6517, 0.205, 0.8642], ["Al", 0.8189, 0.4784, 0.6729], ["O", 0.693, 0.3165, 0.6578], ["Al", 0.3404, 0.4169, 0.728], ["O", 0.7143, 0.1964, 0.7089], ["O", 0.3146, 0.6622, 0.6622], ["Zr", 0.2311, 0.1664, 0.8856], ["O", 0.1666, 0.8581, 0.8628], ["O", 0.749, 0.4616, 0.7082], ["O", 0.6742, 0.6708, 0.9084], ["O", 0.3816, 0.9736, 0.802], ["O", 0.495, 0.1351, 0.9102], ["O", 0.5291, 0.8113, 0.9045], ["Al", 0.1155, 0.9826, 0.7471], ["O", 0.9602, 0.1846, 0.702], ["Al", 0.0402, 0.1653, 0.8428], ["Al", 0.3954, 0.8702, 0.7723], ["Zr", 0.8175, 0.5963, 0.9252], ["O", 0.4583, 0.2038, 0.7154], ["O", 0.2887, 0.525, 0.708], ["O", 0.6931, 0.5329, 0.7936]]}, "structure_after_r2scan": {"lattice_angstrom": [[9.567, 5.524, 0.0], [-9.567, 5.524, 0.0], [0.0, 0.0, 45.21]], "sites_fractional": [["Ga", 0.9965, 0.4969, 0.62], ["Ga", 0.1608, 0.8316, 0.6216], ["Ga", 0.002, 0.0066, 0.6215], ["Ga", 0.1629, 0.337, 0.6208], ["Ga", 0.3302, 0.6668, 0.6211], ["Ga", 0.3291, 0.1651, 0.6211], ["Ga", 0.5, 0.5039, 0.6218], ["Ga", 0.6744, 0.8341, 0.621], ["Ga", 0.4912, 0.9951, 0.6209], ["Ga", 0.6625, 0.3265, 0.6172], ["Ga", 0.8303, 0.6632, 0.6191], ["Ga", 0.8263, 0.159, 0.6179], ["N", 0.1637, 0.6652, 0.6068], ["N", 0.3261, 0.9966, 0.6064], ["N", 0.1652, 0.1716, 0.6062], ["N", 0.3322, 0.5007, 0.6071], ["N", 0.5017, 0.8308, 0.6082], ["N", 0.4982, 0.3354, 0.6074], ["N", 0.6653, 0.6654, 0.6058], ["N", 0.8346, 0.9981, 0.605], ["N", 0.6601, 0.1598, 0.6044], ["N", 0.8317, 0.497, 0.6055], ["N", 0.9954, 0.8353, 0.6072], ["N", 0.9936, 0.3299, 0.6062], ["Ga", 0.1666, 0.667, 0.5635], ["Ga", 0.3323, 0.9996, 0.5635], ["Ga", 0.1661, 0.1673, 0.5635], ["Ga", 0.3333, 0.5, 0.5637], ["Ga", 0.5008, 0.8332, 0.564], ["Ga", 0.499, 0.3339, 0.5636], ["Ga", 0.6662, 0.6666, 0.5631], ["Ga", 0.8339, 0.9992, 0.5627], ["Ga", 0.6656, 0.1652, 0.5622], ["Ga", 0.8338, 0.4999, 0.5626], ["Ga", 0.9997, 0.8344, 0.5637], ["Ga", 0.9994, 0.3329, 0.563], ["N", 0.0, 0.5, 0.549], ["N", 0.1667, 0.8333, 0.549], ["N", 0.0, 0.0, 0.549], ["N", 0.1667, 0.3333, 0.549], ["N", 0.3333, 0.6667, 0.549], ["N", 0.3333, 0.1667, 0.549], ["N", 0.5, 0.5, 0.549], ["N", 0.6667, 0.8333, 0.549], ["N", 0.5, 0.0, 0.549], ["N", 0.6667, 0.3333, 0.549], ["N", 0.8333, 0.6667, 0.549], ["N", 0.8333, 0.1667, 0.549], ["Ga", 0.0, 0.5, 0.5057], ["Ga", 0.1667, 0.8333, 0.5057], ["Ga", 0.0, 0.0, 0.5057], ["Ga", 0.1667, 0.3333, 0.5057], ["Ga", 0.3333, 0.6667, 0.5057], ["Ga", 0.3333, 0.1667, 0.5057], ["Ga", 0.5, 0.5, 0.5057], ["Ga", 0.6667, 0.8333, 0.5057], ["Ga", 0.5, 0.0, 0.5057], ["Ga", 0.6667, 0.3333, 0.5057], ["Ga", 0.8333, 0.6667, 0.5057], ["Ga", 0.8333, 0.1667, 0.5057], ["N", 0.1667, 0.6667, 0.4915], ["N", 0.3333, 1.0, 0.4915], ["N", 0.1667, 0.1667, 0.4915], ["N", 0.3333, 0.5, 0.4915], ["N", 0.5, 0.8333, 0.4915], ["N", 0.5, 0.3333, 0.4915], ["N", 0.6667, 0.6667, 0.4915], ["N", 0.8333, 1.0, 0.4915], ["N", 0.6667, 0.1667, 0.4915], ["N", 0.8333, 0.5, 0.4915], ["N", 0.0, 0.8333, 0.4915], ["N", 1.0, 0.3333, 0.4915], ["Ga", 0.1667, 0.6667, 0.4483], ["Ga", 0.3333, 1.0, 0.4483], ["Ga", 0.1667, 0.1667, 0.4483], ["Ga", 0.3333, 0.5, 0.4483], ["Ga", 0.5, 0.8333, 0.4483], ["Ga", 0.5, 0.3333, 0.4483], ["Ga", 0.6667, 0.6667, 0.4483], ["Ga", 0.8333, 1.0, 0.4483], ["Ga", 0.6667, 0.1667, 0.4483], ["Ga", 0.8333, 0.5, 0.4483], ["Ga", 0.0, 0.8333, 0.4483], ["Ga", 1.0, 0.3333, 0.4483], ["N", 0.0, 0.5, 0.4341], ["N", 0.1667, 0.8333, 0.4341], ["N", 0.0, 0.0, 0.4341], ["N", 0.1667, 0.3333, 0.4341], ["N", 0.3333, 0.6667, 0.4341], ["N", 0.3333, 0.1667, 0.4341], ["N", 0.5, 0.5, 0.4341], ["N", 0.6667, 0.8333, 0.4341], ["N", 0.5, 0.0, 0.4341], ["N", 0.6667, 0.3333, 0.4341], ["N", 0.8333, 0.6667, 0.4341], ["N", 0.8333, 0.1667, 0.4341], ["Ga", 0.0, 0.5, 0.3908], ["Ga", 0.1667, 0.8333, 0.3908], ["Ga", 0.0, 0.0, 0.3908], ["Ga", 0.1667, 0.3333, 0.3908], ["Ga", 0.3333, 0.6667, 0.3908], ["Ga", 0.3333, 0.1667, 0.3908], ["Ga", 0.5, 0.5, 0.3908], ["Ga", 0.6667, 0.8333, 0.3908], ["Ga", 0.5, 0.0, 0.3908], ["Ga", 0.6667, 0.3333, 0.3908], ["Ga", 0.8333, 0.6667, 0.3908], ["Ga", 0.8333, 0.1667, 0.3908], ["N", 0.1667, 0.6667, 0.3767], ["N", 0.3333, 1.0, 0.3767], ["N", 0.1667, 0.1667, 0.3767], ["N", 0.3333, 0.5, 0.3767], ["N", 0.5, 0.8333, 0.3767], ["N", 0.5, 0.3333, 0.3767], ["N", 0.6667, 0.6667, 0.3767], ["N", 0.8333, 1.0, 0.3767], ["N", 0.6667, 0.1667, 0.3767], ["N", 0.8333, 0.5, 0.3767], ["N", 0.0, 0.8333, 0.3767], ["N", 1.0, 0.3333, 0.3767], ["H", 0.3333, 1.0, 0.3541], ["H", 0.1667, 0.1667, 0.3541], ["H", 0.3333, 0.5, 0.3541], ["H", 0.5, 0.8333, 0.3541], ["H", 0.6667, 0.6667, 0.3541], ["H", 0.6667, 0.1667, 0.3541], ["H", 0.8333, 0.5, 0.3541], ["H", 0.0, 0.8333, 0.3541], ["H", 1.0, 0.3333, 0.3541], ["Ga", 0.007, 0.5002, 0.0034], ["Ga", 0.1646, 0.83, 0.0011], ["Ga", 0.0022, 0.9993, 0.002], ["Ga", 0.1729, 0.3356, 0.0019], ["Ga", 0.3325, 0.6662, 0.0], ["Ga", 0.3396, 0.1681, 0.0029], ["Ga", 0.5067, 0.5029, 0.9996], ["Ga", 0.6602, 0.8318, 0.997], ["Ga", 0.4954, 0.9954, 0.998], ["Ga", 0.6786, 0.3421, 0.9963], ["Ga", 0.8382, 0.6734, 0.0], ["Ga", 0.8408, 0.1696, 0.9995], ["N", 0.1702, 0.6694, 0.0159], ["N", 0.3329, 0.9975, 0.0143], ["N", 0.1701, 0.1662, 0.0156], ["N", 0.3384, 0.503, 0.0142], ["N", 0.4992, 0.8342, 0.0139], ["N", 0.5106, 0.3364, 0.0142], ["N", 0.6698, 0.6716, 0.0133], ["N", 0.8312, 0.9976, 0.0127], ["N", 0.6682, 0.1669, 0.0107], ["N", 0.8393, 0.5059, 0.0141], ["N", 0.0027, 0.8357, 0.0155], ["N", 0.0047, 0.3315, 0.0162], ["Ga", 0.1677, 0.6674, 0.0582], ["Ga", 0.3334, 0.9992, 0.0575], ["Ga", 0.167, 0.1665, 0.0582], ["Ga", 0.3343, 0.5009, 0.0573], ["Ga", 0.5001, 0.8337, 0.0568], ["Ga", 0.5027, 0.3347, 0.0571], ["Ga", 0.667, 0.6679, 0.0567], ["Ga", 0.8319, 0.9991, 0.0566], ["Ga", 0.6664, 0.167, 0.0558], ["Ga", 0.8332, 0.5006, 0.0572], ["Ga", 0.0002, 0.8333, 0.058], ["Ga", 0.0005, 0.3326, 0.0584], ["N", 0.0, 0.5, 0.0716], ["N", 0.1667, 0.8333, 0.0716], ["N", 0.0, 0.0, 0.0716], ["N", 0.1667, 0.3333, 0.0716], ["N", 0.3333, 0.6667, 0.0716], ["N", 0.3333, 0.1667, 0.0716], ["N", 0.5, 0.5, 0.0716], ["N", 0.6667, 0.8333, 0.0716], ["N", 0.5, 0.0, 0.0716], ["N", 0.6667, 0.3333, 0.0716], ["N", 0.8333, 0.6667, 0.0716], ["N", 0.8333, 0.1667, 0.0716], ["Ga", 0.0, 0.5, 0.1149], ["Ga", 0.1667, 0.8333, 0.1149], ["Ga", 0.0, 0.0, 0.1149], ["Ga", 0.1667, 0.3333, 0.1149], ["Ga", 0.3333, 0.6667, 0.1149], ["Ga", 0.3333, 0.1667, 0.1149], ["Ga", 0.5, 0.5, 0.1149], ["Ga", 0.6667, 0.8333, 0.1149], ["Ga", 0.5, 0.0, 0.1149], ["Ga", 0.6667, 0.3333, 0.1149], ["Ga", 0.8333, 0.6667, 0.1149], ["Ga", 0.8333, 0.1667, 0.1149], ["N", 0.1667, 0.6667, 0.1291], ["N", 0.3333, 1.0, 0.1291], ["N", 0.1667, 0.1667, 0.1291], ["N", 0.3333, 0.5, 0.1291], ["N", 0.5, 0.8333, 0.1291], ["N", 0.5, 0.3333, 0.1291], ["N", 0.6667, 0.6667, 0.1291], ["N", 0.8333, 1.0, 0.1291], ["N", 0.6667, 0.1667, 0.1291], ["N", 0.8333, 0.5, 0.1291], ["N", 0.0, 0.8333, 0.1291], ["N", 1.0, 0.3333, 0.1291], ["Ga", 0.1667, 0.6667, 0.1723], ["Ga", 0.3333, 1.0, 0.1723], ["Ga", 0.1667, 0.1667, 0.1723], ["Ga", 0.3333, 0.5, 0.1723], ["Ga", 0.5, 0.8333, 0.1723], ["Ga", 0.5, 0.3333, 0.1723], ["Ga", 0.6667, 0.6667, 0.1723], ["Ga", 0.8333, 1.0, 0.1723], ["Ga", 0.6667, 0.1667, 0.1723], ["Ga", 0.8333, 0.5, 0.1723], ["Ga", 0.0, 0.8333, 0.1723], ["Ga", 1.0, 0.3333, 0.1723], ["N", 0.0, 0.5, 0.1865], ["N", 0.1667, 0.8333, 0.1865], ["N", 0.0, 0.0, 0.1865], ["N", 0.1667, 0.3333, 0.1865], ["N", 0.3333, 0.6667, 0.1865], ["N", 0.3333, 0.1667, 0.1865], ["N", 0.5, 0.5, 0.1865], ["N", 0.6667, 0.8333, 0.1865], ["N", 0.5, 0.0, 0.1865], ["N", 0.6667, 0.3333, 0.1865], ["N", 0.8333, 0.6667, 0.1865], ["N", 0.8333, 0.1667, 0.1865], ["Ga", 0.0, 0.5, 0.2298], ["Ga", 0.1667, 0.8333, 0.2298], ["Ga", 0.0, 0.0, 0.2298], ["Ga", 0.1667, 0.3333, 0.2298], ["Ga", 0.3333, 0.6667, 0.2298], ["Ga", 0.3333, 0.1667, 0.2298], ["Ga", 0.5, 0.5, 0.2298], ["Ga", 0.6667, 0.8333, 0.2298], ["Ga", 0.5, 0.0, 0.2298], ["Ga", 0.6667, 0.3333, 0.2298], ["Ga", 0.8333, 0.6667, 0.2298], ["Ga", 0.8333, 0.1667, 0.2298], ["N", 0.1667, 0.6667, 0.2439], ["N", 0.3333, 1.0, 0.2439], ["N", 0.1667, 0.1667, 0.2439], ["N", 0.3333, 0.5, 0.2439], ["N", 0.5, 0.8333, 0.2439], ["N", 0.5, 0.3333, 0.2439], ["N", 0.6667, 0.6667, 0.2439], ["N", 0.8333, 1.0, 0.2439], ["N", 0.6667, 0.1667, 0.2439], ["N", 0.8333, 0.5, 0.2439], ["N", 0.0, 0.8333, 0.2439], ["N", 1.0, 0.3333, 0.2439], ["H", 0.3333, 1.0, 0.2665], ["H", 0.1667, 0.1667, 0.2665], ["H", 0.3333, 0.5, 0.2665], ["H", 0.5, 0.8333, 0.2665], ["H", 0.6667, 0.6667, 0.2665], ["H", 0.6667, 0.1667, 0.2665], ["H", 0.8333, 0.5, 0.2665], ["H", 0.0, 0.8333, 0.2665], ["H", 1.0, 0.3333, 0.2665], ["O", 0.1425, 0.3652, 0.6614], ["O", 0.8902, 0.5493, 0.7605], ["O", 0.8412, 0.1608, 0.7651], ["O", 0.4401, 0.9598, 0.9576], ["O", 0.243, 0.3806, 0.762], ["Al", 0.1026, 0.2157, 0.6827], ["O", 0.5679, 0.7005, 0.7082], ["O", 0.5856, 0.7623, 0.8343], ["O", 0.1512, 0.9807, 0.7083], ["O", 0.7502, 0.3839, 0.9572], ["O", 0.0913, 0.6145, 0.7103], ["Al", 0.1413, 0.6529, 0.9425], ["O", 0.3038, 0.1732, 0.6595], ["O", 0.8593, 0.3392, 0.8194], ["Al", 0.8958, 0.369, 0.9423], ["O", 0.3986, 0.8428, 0.8584], ["Al", 0.6509, 0.1377, 0.6715], ["Al", 0.2074, 0.5054, 0.7797], ["Al", 0.0332, 0.169, 0.947], ["O", 0.0436, 0.0169, 0.8615], ["Al", 0.4236, 0.6168, 0.6844], ["O", 0.9507, 0.7834, 0.906], ["O", 0.4265, 0.9854, 0.7475], ["O", 0.0625, 0.1679, 0.804], ["O", 0.1975, 0.0131, 0.9203], ["O", 0.248, 0.4919, 0.8149], ["O", 0.828, 0.7171, 0.7099], ["O", 0.503, 0.4798, 0.9599], ["Al", 0.552, 0.3762, 0.8157], ["Zr", 0.4369, 0.1356, 0.7724], ["O", 0.6338, 0.0377, 0.822], ["O", 0.8142, 0.255, 0.9104], ["Zr", 0.5275, 0.4866, 0.886], ["Al", 0.3625, 0.048, 0.9376], ["O", 0.968, 0.9932, 0.7524], ["O", 0.3953, 0.3074, 0.7981], ["Al", 0.4824, 0.7478, 0.8667], ["O", 0.3635, 0.3295, 0.9092], ["O", 0.521, 0.5614, 0.662], ["Al", 0.8345, 0.0045, 0.6797], ["O", 0.3067, 0.6723, 0.96], ["O", 0.9811, 0.4909, 0.6621], ["O", 0.2502, 0.6802, 0.7675], ["Al", 0.6725, 0.8148, 0.9219], ["Zr", 0.8418, 0.3564, 0.7783], ["O", 0.011, 0.0054, 0.9602], ["O", 0.5088, 0.4564, 0.735], ["O", 0.5888, 0.4988, 0.8441], ["O", 0.4047, 0.564, 0.8709], ["Zr", 0.4459, 0.0425, 0.8428], ["Al", 0.6957, 0.6799, 0.6812], ["Al", 0.4281, 0.8094, 0.9368], ["Al", 0.6503, 0.2462, 0.9002], ["Al", 0.3598, 0.3289, 0.948], ["O", 0.8845, 0.1544, 0.8576], ["Al", 0.6338, 0.8972, 0.8073], ["O", 0.5472, 0.8412, 0.7718], ["O", 0.5547, 0.2184, 0.8124], ["O", 0.7754, 0.1002, 0.6571], ["Al", 0.0368, 0.8765, 0.9395], ["O", 0.196, 0.3026, 0.9618], ["O", 0.3614, 0.1573, 0.8579], ["Al", 0.7612, 0.1892, 0.8398], ["O", 0.2368, 0.1049, 0.767], ["O", 0.6668, 0.4166, 0.8997], ["O", 0.0016, 0.0544, 0.6617], ["Al", 0.2308, 0.2481, 0.786], ["O", 0.3643, 0.1783, 0.962], ["O", 0.6465, 0.2935, 0.7583], ["O", 0.1169, 0.8047, 0.6606], ["Al", 0.64, 0.8064, 0.7406], ["Al", 0.8157, 0.1298, 0.727], ["Al", 0.0024, 0.8388, 0.8677], ["O", 0.1298, 0.8024, 0.9601], ["O", 0.8581, 0.7144, 0.9598], ["Al", 0.0751, 0.6261, 0.7506], ["O", 0.1645, 0.569, 0.8679], ["Zr", 0.7099, 0.5571, 0.7472], ["O", 0.8699, 0.7413, 0.842], ["O", 0.051, 0.1942, 0.9095], ["O", 0.7367, 0.9538, 0.7168], ["Al", 0.6233, 0.2767, 0.7201], ["O", 0.4896, 0.0124, 0.6605], ["O", 0.7381, 0.8366, 0.6607], ["O", 0.0879, 0.7972, 0.7465], ["O", 0.6073, 0.8207, 0.9575], ["O", 0.8006, 0.9709, 0.9096], ["O", 0.1837, 0.2925, 0.8581], ["Zr", 0.0381, 0.7713, 0.6994], ["O", 0.0416, 0.4499, 0.7642], ["Al", 0.2243, 0.7418, 0.8757], ["O", 0.7028, 0.7228, 0.7647], ["Al", 0.2338, 0.4742, 0.8527], ["O", 0.2651, 0.7665, 0.9147], ["Al", 0.918, 0.0594, 0.7804], ["O", 0.7946, 0.6095, 0.6591], ["O", 0.045, 0.4906, 0.9644], ["Al", 0.3017, 0.1371, 0.6962], ["Zr", 0.7207, 0.694, 0.8158], ["O", 0.9694, 0.5497, 0.9212], ["O", 0.9043, 0.2103, 0.9601], ["O", 0.8036, 0.9267, 0.8042], ["O", 0.2368, 0.2496, 0.708], ["Al", 0.8778, 0.139, 0.8974], ["Al", 0.1474, 0.5259, 0.6828], ["O", 0.639, 0.1825, 0.8646], ["Al", 0.813, 0.4679, 0.6732], ["O", 0.6894, 0.3064, 0.6577], ["Al", 0.3326, 0.4039, 0.7286], ["O", 0.7044, 0.1815, 0.709], ["O", 0.3096, 0.6515, 0.6624], ["Zr", 0.2232, 0.1511, 0.8855], ["O", 0.1601, 0.8457, 0.8627], ["O", 0.7408, 0.4466, 0.7084], ["O", 0.6649, 0.6567, 0.9082], ["O", 0.3702, 0.955, 0.8016], ["O", 0.4862, 0.1274, 0.9114], ["O", 0.52, 0.7974, 0.9048], ["Al", 0.105, 0.9657, 0.747], ["O", 0.9512, 0.1748, 0.7025], ["Al", 0.0318, 0.1518, 0.8429], ["Al", 0.3872, 0.8528, 0.7721], ["Zr", 0.8092, 0.5836, 0.9249], ["O", 0.4478, 0.1897, 0.717], ["O", 0.2831, 0.5128, 0.7081], ["O", 0.6819, 0.5142, 0.7936]]}, "definitions": "The barrier for holes is the channel's valence edge less the insulator's, and that for electrons is the insulator's conduction edge less the channel's. By our own rule, the glass's valence edge passes over one filled level for every 20 anions, which in oxides usually puts it 0.2 to 0.7 eV under the highest, and with nitrogen can put it further. Its conduction edge passes over up to as many empty levels that are spread over fewer than ten atoms.", "run_times": ["r²SCAN and HSE06 on the channel's crystal (4 atoms): 11 s on 16 vCPUs (Intel Xeon).", "melt, quench and vibrations of the glass with PET-MAD, 6 runs (117 atoms): 1,742 to 2,036 s each on 4 vCPUs (AMD EPYC).", "r²SCAN relaxation of the glass in the DFT code, 6 runs (117 atoms): 76 to 155 s each on 16 vCPUs (AMD EPYC).", "levels of the glass in the DFT code, once with HSE06 and twice with dielectric-dependent PBE0, 6 runs (117 atoms): 183 to 351 s each on 16 vCPUs (AMD EPYC, Intel Xeon).", "melt and quench of the insulator on the channel with PET-MAD, 10 runs (294 atoms): 998 to 1,657 s each on 16 vCPUs (AMD EPYC, Intel Xeon).", "r²SCAN relaxation of the stack in the DFT code, 10 runs (384 atoms): 282 to 638 s each on 16 vCPUs (AMD EPYC, Intel Xeon)."]}